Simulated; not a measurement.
{"formula": "Ca3Au2Zn9", "space_group": "Immm", "property": "electric field gradients and quadrupole couplings", "method": {"name": "r²SCAN", "program": "dft", "known_error": "These runs use's own PAW data, which differ from the ground state's."}, "notes": ["The gradients are for atoms at rest. Vzz is the tensor's principal value of largest size. A coupling is the size of eQVzz/h, for the isotope's tabulated quadrupole moment Q (Stone, IAEA, INDC(NDS)-0833, 2021). A site's number counts its element's sites in the structure's order.", "Spin–orbit coupling is left out, which can move the gradients at and beside Au. In our tests it moved some heavy elements' by next to nothing, and Bi's in Bi₂Se₃ by over half."], "caution": "Some of these results are doubtful; see the notes after them.", "values": {"sites": {"Ca1": {"Vzz_1e21_V_per_m2": 0.94, "asymmetry": 0.02, "isotope": "43Ca", "quadrupole_coupling_size_MHz": 0.928, "highest_NQR_line_MHz": 0.199}, "Ca2": {"Vzz_1e21_V_per_m2": 0.74, "asymmetry": 0.63, "isotope": "43Ca", "quadrupole_coupling_size_MHz": 0.73, "highest_NQR_line_MHz": 0.15}, "Au": {"Vzz_1e21_V_per_m2": 22.9, "asymmetry": 0.57, "Vzz_axis": "along b", "isotope": "197Au", "quadrupole_coupling_size_MHz": 303, "highest_NQR_line_MHz": 159}, "Zn1": {"Vzz_1e21_V_per_m2": -1.9, "asymmetry": 0.57, "isotope": "67Zn", "quadrupole_coupling_size_MHz": 5.62, "highest_NQR_line_MHz": 1.6}, "Zn2": {"Vzz_1e21_V_per_m2": 4.98, "asymmetry": 0.45, "isotope": "67Zn", "quadrupole_coupling_size_MHz": 14.7, "highest_NQR_line_MHz": 4.25}, "Zn3": {"Vzz_1e21_V_per_m2": -3.8, "asymmetry": 0.3, "isotope": "67Zn", "quadrupole_coupling_size_MHz": 11.2, "highest_NQR_line_MHz": 3.3}}}, "structure": {"cell": {"a": 4.356, "b": 8.946, "c": 13.183}, "sites": [["Ca", "2a", 0, 0, 0], ["Ca", "4i", 0, 0, 0.3051], ["Au", "4h", 0, 0.2084, 0.5], ["Zn", "2d", 0.5, 0, 0.5], ["Zn", "8l", 0, 0.2829, 0.1295], ["Zn", "8l", 0, 0.3562, 0.3263]], "relaxed_in": "r²SCAN", "starting_structure": "a calculated one from the Alexandria database"}, "ground_state": {"method": "r²SCAN", "program": "dft", "energy_above_hull_meV_per_atom": 46, "magnetic_order": "none"}, "notes_on_the_results": {"notes": ["By Löwdin's projections in the DFT code, Au's d orbitals hold 9.74 electrons, and dxy + dx²−y² − (dxz + dyz)/2 − dz² is −0.02, with z along the axis of Vzz. These counts move charge from anions to cations, so they compare only between sites with like neighbours, and to about 0.03 electron. A positive imbalance makes Vzz more positive, but uneven p orbitals, which aren't counted, often outweigh it.", "The gradient at Au is less sure than the known error says. Those of linear gold(I) were 11 to 38% too small, and those of square-planar gold(III) up to 1.9 mm/s off, most of all where the measured one is near zero.", "At Ca1, Ca2, Zn1, Zn2 and Zn3, a coarser mesh of k-points may change the gradient by up to a quarter, or by 0.04 × 10²¹ V/m² where it is small."]}, "run_times": {"this_property": ["r²SCAN single point with electric field gradients (14 atoms, 768 k-points): 78 s on 4 vCPUs (Intel Xeon).", "r²SCAN single point with electric field gradients on a coarser k-mesh as a check (14 atoms, 400 k-points): 38 s on 4 vCPUs (Intel Xeon).", "r²SCAN single point (14 atoms, 400 k-points): 15 s on 16 vCPUs (AMD EPYC).", "Together these used 12 vCPU-minutes."]}}